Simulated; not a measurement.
{"formula": "Ca6AgZn2", "space_group": "Immm", "property": "Bader charges", "method": {"name": "r²SCAN, with Bader's analysis of the density", "program": "our DFT code", "known_error": "In our tests on over 100 crystals, our DFT code's and VASP's mean charges of an element differed by 0.01 e in the median, and by about 0.3 e at most, in perchlorates, where our DFT code's match a calculation with all the electrons."}, "notes": ["Sites are numbered by element in the order of the structure's list, and are given only where an element's atoms differ by 0.05 e or more.", "A Bader charge is not an oxidation state: in a salt it's usually smaller, and in an alloy it also counts how the atoms share the space.", "Our own script averages the atoms' charges, and gives any maximum of the density on a bond between two like atoms of a non-metal or metalloid to those atoms."], "caution": "Some of these results are doubtful; see the notes after them.", "structure": {"cell": {"a": 10.279, "b": 10.105, "c": 10.791}, "sites": [["Ca", "8l", 0, 0.3105, 0.3341], ["Ca", "8m", 0.188, 0, 0.2525], ["Ca", "8n", 0.1752, 0.2697, 0], ["Ag", "2a", 0, 0, 0], ["Ag", "2c", 0.5, 0.5, 0], ["Zn", "4e", 0.3291, 0, 0], ["Zn", "4j", 0.5, 0, 0.3852]], "relaxed_in": "r²SCAN", "starting_structure": "a calculated one from the Alexandria database"}, "values": {"mean_charges_e": null}, "ground_state": {"method": "r²SCAN", "program": "our DFT code", "energy_above_hull_meV_per_atom": 39, "magnetic_order": "ferromagnetic", "kind_of_order_is_decided_in_this_method": false}, "notes_on_the_results": {"notes": ["A run for this analysis departs from the ground state's: a moment differs by 0.24 μB. So one of the two isn't converged, or they are in different states. For that reason its figures, which follow, don't count as the crystal's values.", "Bader charges, in e, as each element's mean: Ca +1.14, Ag −2.33 and Zn −2.25.", "Where an element's atoms differ, their charges by site are: Ca1 +1.17, Ca2 +1.03, Ca3 +1.21, Ag1 −2.08, Ag2 −2.57, Zn1 −2.48 and Zn2 −2.02.", "The atoms' regions have mean volumes, in Å³, of: Ca 20.5, Ag 58.0 and Zn 49.7.", "The remaining notes are on the crystal's structure and ground state.", "The magnetic order is undecided, since no order with opposed spins was tried. DFT often gives a metal weak moments that the real one lacks, so this one's may not be real."]}, "run_times": {"this_property": ["Our DFT code, r²SCAN single point with Bader charges, 2 runs (18 atoms, 192 k-points, spin-polarised): 2.5 to 5.6 min each on 16 vCPUs (Intel Xeon)."]}}